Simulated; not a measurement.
{"formula": "CaMg5(CO3)(PO4)3(OH)", "space_group": "P-1", "property": "orbital make-up of the electronic states", "method": {"name": "r²SCAN+rVV10, with Löwdin's projections of the states", "program": "our DFT code", "known_error": "In our tests on 61 crystals, our DFT code and VASP agreed within 0.05 eV on a centre and 1 point on a share nine times in ten, but another choice of orbitals often changes a share by 10 to 60% of itself, and typically moves a centre by 0.1 eV, or by 0.3 for an early metal's d and 0.7 for a metal's p."}, "notes": ["Our DFT code projects the states on free atoms' orbitals, made orthogonal by Löwdin's method, and our own script averages over energy, so counts and shares are approximate.", "A shell's centre is the mean energy of the middle 80% of its filled states, over all its element's atoms, and its marks are the means around their 10% and 90% points. Its count includes its share of the bonds, so a formally empty shell has one too.", "What a shell has below the lowest energy that is counted, as in the 2s bands of N, O and F, is left out, so its count can be short.", "Energies are from the valence-band top, and states are counted down to −12 eV. A shell may have gaps between its marks, so its centre is a mean and needn't be a level. Weight in a distant band can pull a mark far out, and the centre too.", "The shares of the highest filled and the lowest empty state are means over any states that are degenerate with them. Those within 0.3 eV can differ, since a flatter band nearby can outweigh that state.", "The empty d shell of Ca is projected on for the shares, and not for the counts.", "The d shell of Ca is wide enough to take in part of the neighbours' states, so its weight in the filled states can be too high.", "The remaining notes are on the crystal's structure and ground state.", "The gap in r²SCAN+rVV10 is typically 20 to 30% too narrow, by our tests."], "caution": "Some of these results are doubtful; see the notes after them.", "structure": {"cell": {"a": 6.265, "b": 8.637, "c": 10.783, "alpha": 95.47, "beta": 100.9, "gamma": 93.25}, "sites": [["Ca", "2i", 0.1243, 0.3182, 0.0641], ["Mg", "2i", 0.0923, 0.8177, 0.6682], ["Mg", "2i", 0.3097, 0.0363, 0.8997], ["Mg", "2i", 0.3299, 0.8616, 0.4525], ["Mg", "2i", 0.3455, 0.5325, 0.6169], ["Mg", "2i", 0.4102, 0.6484, 0.1825], ["H", "2i", 0.5203, 0.8041, 0.6643], ["C", "2i", 0.1443, 0.4856, 0.3376], ["P", "2i", 0.2023, 0.9706, 0.1714], ["P", "2i", 0.2117, 0.159, 0.6086], ["P", "2i", 0.3701, 0.6691, 0.9258], ["O", "2i", 0.0084, 0.1091, 0.9125], ["O", "2i", 0.0163, 0.819, 0.4663], ["O", "2i", 0.0289, 0.5797, 0.6367], ["O", "2i", 0.146, 0.5257, 0.2268], ["O", "2i", 0.1635, 0.1277, 0.2415], ["O", "2i", 0.2025, 0.0476, 0.7105], ["O", "2i", 0.2193, 0.5743, 0.9942], ["O", "2i", 0.2353, 0.7942, 0.8637], ["O", "2i", 0.3012, 0.8531, 0.2623], ["O", "2i", 0.3213, 0.507, 0.4221], ["O", "2i", 0.3285, 0.317, 0.6715], ["O", "2i", 0.3435, 0.0892, 0.5139], ["O", "2i", 0.3698, 0.0087, 0.0889], ["O", "2i", 0.3789, 0.7626, 0.6161], ["O", "2i", 0.4396, 0.2655, 0.9623], ["O", "2i", 0.4725, 0.5746, 0.8274]], "relaxed_in": "r²SCAN+rVV10", "starting_structure": "a measured one from the Crystallography Open Database"}, "values": {"filled_shells": {"H 1s": {"electrons_per_atom": 0.3, "centre_eV": -4.99, "lower_mark_eV": -6.5, "upper_mark_eV": -4.0}, "C 2p": {"electrons_per_atom": 1.4, "centre_eV": -5.95, "lower_mark_eV": -6.7, "upper_mark_eV": -4.9}, "P 3p": {"electrons_per_atom": 1.0, "centre_eV": -5.13, "lower_mark_eV": -6.0, "upper_mark_eV": -3.0}, "O 2p": {"electrons_per_atom": 5.2, "centre_eV": -2.81, "lower_mark_eV": -6.3, "upper_mark_eV": -0.6}}, "shares_within_0.3_eV_of_the_valence_band_top_percent": {"O 2p": 98, "the rest": 1}, "shares_within_0.3_eV_of_the_conduction_band_bottom_percent": {"C 2p": 9, "O 2p": 9, "Ca 3d": 6, "H 1s": 1, "P 3p": 1, "the rest": 74}, "shares_of_the_highest_filled_state_percent": {"O 2p": 98, "the rest": 1}, "shares_of_the_lowest_empty_state_percent": {"Ca 3d": 4, "O 2p": 2, "H 1s": 2, "C 2p": 1, "P 3p": 1, "the rest": 90}}, "ground_state": {"method": "r²SCAN+rVV10", "program": "our DFT code", "energy_above_hull_meV_per_atom": 0, "magnetic_order": "none"}, "notes_on_the_results": {"notes": ["The rest of the states lies in shells that aren't named, such as most elements' outer s, or in no orbital, as between the atoms. At the conduction-band bottom it is so large that the named shells are a poor description. Most metals' empty p shells aren't projected on, so their neighbours' counts and shares take in part of that weight."]}, "run_times": {"this_property": ["Our DFT code, r²SCAN+rVV10 single point with density of states, 2 runs (54 atoms, 36 k-points, 378-point k-mesh for the density of states): 3.8 to 4.3 min each on 16 vCPUs (AMD EPYC).", "Of these, the runs added for the analysis of the shells (methods run: r²SCAN+rVV10) used 69 vCPU-minutes.", "Of these, the runs added for the analysis of the band edges (methods run: r²SCAN+rVV10) used 60 vCPU-minutes.", "A calculation may also rest on runs that weren't added for it."]}}